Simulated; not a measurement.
{"property": "capture of carriers at a defect's level", "host": "monoclinic HfO₂", "formula": "HfO2", "space_group": "P2_1/c", "defect": "In on a site of Hf next to La on a site of Hf", "symbol": "In_Hf–La_Hf", "level": "(+1/0)", "series": ["Capture at the levels of In_Hf–La_Hf in monoclinic HfO₂", "Capture at the (+1/0) level of In_Hf in monoclinic HfO₂, alone and with a neighbouring defect", "Capture at the (+1/0) level of La_Hf in monoclinic HfO₂, alone and with a neighbouring defect"], "method": "Every value is calculated by DFT, and not measured, in our plane-wave PAW DFT code. Each is under its method's name: the screened hybrid HSE06; DD-r²SCAN, which is r²SCAN with a share of 1/ε∞ = 0.22 of unscreened exact exchange; the middle-range hybrid HISS; or plain r²SCAN, whose gap is too narrow. The cell has 144 sites, on r²SCAN's lattice, with one mean-value k-point and smooth cutoffs centred on 510 eV (HSE06 and HISS) and 540 eV (DD-r²SCAN and r²SCAN). Each charge's start came from a search of many sites, shapes and spins in r²SCAN and HSE06, on an earlier build. HSE06 relaxed those starts. To find two states that a downhill path joins, one charge's structure is then given the other charge and relaxed. Each method relaxed both states at those spins, and followed each along the line through the minima, with closed shells kept unpolarised. Lower electronic states were searched for at both minima's structures, and not at the other points. The points take a looser SCF tolerance than the default, which moved a test's energy by under 0.2 meV. Where the carrier leaves its orbital on the defect, the difference of the two curves is extended as a straight line. Levels have Kumagai and Oba's correction (Phys. Rev. B 89, 195205), and count from that method's own band edges. The ions beyond the cell are added, as a second vibration that a point charge displaces, to the relaxation energies, Huang–Rhys factors, light, barriers and cross-sections. Cross-sections follow Alkauskas, Yan and Van de Walle (Phys. Rev. B 90, 075202), on each method's anharmonic curves. All take HSE06's electron–phonon coupling with the bands within 26 meV of the edge, uncorrected for the cell's charge, and a point charge's Sommerfeld factor at HSE06's harmonic mean mass. That analysis is by our own code. There is no spin–orbit coupling, dispersion term, vibrational entropy or narrowing of the gap by vibrations.", "lab_check": {"result": "This kind missed most of the marks that were set before it was compared with measurements. Only its levels passed. The figures are HSE06's, mostly for Si, Ge and GaN, and no gate oxide or silicon nitride was checked.", "levels": "Passed in HSE06 and DD-r²SCAN, and missed in the other two. 55 of 57 were found, and missed by 0.13 eV on average (10% of the gap), and by up to 0.67. DD-r²SCAN's missed by 0.13, HISS's by 0.18 and r²SCAN's by 0.28. Differences within a host missed by 0.14 eV, which is 90% of their mean size, though those over 0.2 eV had the right sign in 93% of pairs. The only three in oxides (Ga₂O₃ and ZnO) were all about 0.4 eV too shallow (34 to 71% of their depth). HSE06's gaps of GaN and AlN are 8% too narrow, and the other hybrids' 5 to 16% too wide. Oxides' gaps may be further off.", "relaxation_energies": "Missed. 20 were too large by 0.17 eV on average (53% of the measured mean), as an offset and not a factor, and the other hybrids' were larger still. In GaN about 0.07 eV of that comes from how the measured ones are defined. Changes within a host were good to 28%, and those over 0.1 eV had the right sign in 96% of pairs. Ten phonon energies were 37% too low, largely as they leave out the ions beyond the cell.", "light": "Missed. All 16 energies were too low, by 0.45 eV on average (17%; DD-r²SCAN's missed by 12% and HISS's by 11%) and by up to 1.3 in ZnO, though changes over 0.2 eV within a host all had the right sign. Ten widths in GaN were within 11% on average, but their order was unreliable.", "cross_sections": "Missed badly. 30 of 44 got a value. The 16 that release under three times their relaxation energy were off by a median factor of 10, and by up to 10⁵. The other 14 were off by a median factor of about 6,000, and by up to 10¹⁰ or more, nearly all too low, as were all 7 at attractive centres.", "barriers": "Missed. The cross-sections' own had a value for only 11, which missed by 0.02 eV on average, or as much as their size. Of the 16 classical barriers on the curves, 8 were under 0.1 eV, and the rest were 0.12 to 2.3 eV. So a high barrier or a small cross-section here doesn't show that the real capture is slow."}, "known_error": "A random sample, of 69 levels of 25 defects, was repeated in HSE06 in a cell about twice as large, at one k-point. In gaps over 2 eV the levels moved by 0.3% of the gap on average, the relaxation energies by 1.5% of their mean and the barriers by 5% of theirs. In narrower gaps those were 1.3%, 7% and 27%, the last mostly in a few cases. Cross-sections typically moved under twofold, but at worst by over 10⁵ (in Ge). By the later, fuller set of those repeats, about one in nine distances between the minima, and one in seven Huang–Rhys factors, moved by 10% or more. Searching 26 crossings in all coordinates changed their barriers by about 20% of their mean, and lowered 5 by over 0.1 eV. In a small cell, VASP's HSE06 repeated 172 sums of the two relaxation energies to 0.3% of their mean in the wider gaps, and to 0.5% in the narrower. In one more it ended in another electronic state, and was 55% higher. A barrier that rests on an extended curve is rough. Searching 61 defects again, with three times the random moves, found a lower state at 7 of their 183 stable charges (4%).", "definitions": "Q is the mass-weighted distance along the straight line from the higher charge's minimum (x = 0) to the lower's (x = 1). A charge's relaxation energy is its energy at the other's structure above its own minimum. Its phonon energy is from the cell's curvature along Q about that minimum, and its Huang–Rhys factor counts the phonons in its relaxation. A barrier on the curves is the least classical energy at which the two states meet, with the carrier at its band's edge. Tunnelling or a crossing off the line can make a real activation energy far lower, and a repulsive centre's field adds to it. Marcus's is (released − λ)²/4λ, for the mean relaxation energy λ, where the two are within twofold. A capture is inverted if it releases more than the final charge's relaxation energy. Light's energies are vertical ones, between the level and that band's edge. They're given where they lie in the gap and both charges keep the carrier on the defect, and don't show that it glows. A width is at half height, for a Gaussian. It takes one vibration along the line for all those in the cell, and so is narrower than they would give wherever soft and stiff ones both take part. A cross-section is for direct capture by many phonons alone, into one final structure, and is the coefficient over √(3kT/m), with the density-of-states mass. It leaves out capture through excited or hydrogen-like states, other vibrations, Auger capture and light, so a real one can be far larger. The carrier is taken to be in its band, though many oxides trap holes by themselves. A host's atom between the sites, with an empty site beside it, has sometimes just swung aside by about 1 Å, with its bonds whole. A small v is a vacancy.", "notes_with_values_in_HSE06_unless_they_name_another_method": ["In this host HSE06 traps a hole with no defect, about 0.11 eV from its band's edge. So a defect binds one only by as much as its level is deeper than that.", "Some of these results are doubtful; see the notes after them."], "band_gap_eV": {"HSE06": 5.72, "DD-r²SCAN": 6.58, "HISS": 6.58, "r²SCAN": 4.59}, "level_above_valence_band_eV": {"HSE06": 0.26, "DD-r²SCAN": 0.67, "HISS": 0.64}, "distance_between_the_minima_u½Å": {"HSE06": 2.97, "DD-r²SCAN": 2.88, "HISS": 2.96}, "longest_move_of_an_atom_Å": {"HSE06": 0.34, "DD-r²SCAN": 0.32, "HISS": 0.24}, "part_of_each_relaxation_energy_from_ions_beyond_the_cell_eV": 0.28, "states": [{"charge": 1, "net_spin_μB": 1, "structure_in_HSE06": "One O lies between the sites, with 1 O at 1.46 Å, 1 In at 2.11 Å, 2 Hf at 2.12 to 2.79 Å and 1 La at 2.76 Å. One In lies 0.41 Å from a 7-fold site of Hf, with 6 O at 2.04 to 2.30 Å. One La lies 0.34 Å from a 7-fold site of Hf, with 8 O at 2.28 to 3.14 Å. A 3-fold site of O is empty, 1.05 Å from the O, 2.39 Å from the In and 1.75 Å from the La.", "relaxation_is_a_rough_one_from_an_extended_curve_in": "HSE06, DD-r²SCAN and HISS", "relaxation_energy_eV": {"HSE06": 1.05, "DD-r²SCAN": 1.18, "HISS": 1.22}, "phonon_energy_meV": {"HSE06": 29, "DD-r²SCAN": 31, "HISS": 32}, "Huang_Rhys_factor": {"HSE06": 30.0, "DD-r²SCAN": 32.0, "HISS": 33.0}}, {"charge": 0, "net_spin_μB": 0, "structure_in_HSE06": "One O lies between the sites, with 1 O at 1.46 Å, 1 In at 2.10 Å, 2 Hf at 2.12 to 2.77 Å and 1 La at 2.76 Å. One In lies 0.41 Å from a 7-fold site of Hf, with 6 O at 2.04 to 2.29 Å. One La lies 0.36 Å from a 7-fold site of Hf, with 8 O at 2.21 to 3.10 Å. A 3-fold site of O is empty, 1.07 Å from the O, 2.39 Å from the In and 1.73 Å from the La.", "relaxation_energy_eV": {"HSE06": 1.44, "DD-r²SCAN": 1.44, "HISS": 1.42}, "phonon_energy_meV": {"HSE06": 31, "DD-r²SCAN": 33, "HISS": 33}, "Huang_Rhys_factor": {"HSE06": 40.0, "DD-r²SCAN": 39.0, "HISS": 38.0}}], "electron_capture": {"reaction": "In_Hf–La_Hf(+1) + e⁻ → In_Hf–La_Hf(0)", "centre": "attractive", "energy_released_eV": {"HSE06": 5.46, "DD-r²SCAN": 5.91, "HISS": 5.93}, "barrier_rests_on_an_extended_curve_in": "HSE06 and DD-r²SCAN", "barrier_on_the_curves_eV": {"DD-r²SCAN": "over 2.5", "HISS": "over 2.5"}, "Marcus's_barrier_eV": {"HSE06": "over 2.5", "DD-r²SCAN": "over 2.5", "HISS": "over 2.5"}, "emitted_light_eV": {"HSE06": 4.01, "DD-r²SCAN": 4.48, "HISS": 4.52}, "its_width_at_0_K_eV": {"HSE06": 0.63, "DD-r²SCAN": 0.62, "HISS": 0.59}, "doubts_on_the_cross_section": "In HSE06 the capture releases over three times its relaxation energy, where one vibration gives far too little, and other routes usually take over. An attractive centre often captures much faster through its hydrogen-like states.", "direct_multiphonon_cross_section_at_300_K_cm²": {"HSE06": "under 1e-24", "DD-r²SCAN": "under 1e-24", "HISS": "under 1e-24"}, "in_HSE06": {"coupling_eV_per_u½Å": 0.015, "coupling_taken_at": "In_Hf–La_Hf(+1)", "Sommerfeld_factor_at_300_K": 10.0}}, "hole_capture": {"reaction": "In_Hf–La_Hf(0) + h⁺ → In_Hf–La_Hf(+1)", "centre": "neutral", "energy_released_eV": {"HSE06": 0.26, "DD-r²SCAN": 0.67, "HISS": 0.64}, "barrier_rests_on_an_extended_curve_in": "HSE06, DD-r²SCAN and HISS", "barrier_on_the_curves_eV": {"DD-r²SCAN": 0.06, "HISS": 0.08}, "Marcus's_barrier_eV": {"HSE06": 0.19, "DD-r²SCAN": 0.08, "HISS": 0.09}, "absorbed_light_that_frees_the_carrier_eV": {"HSE06": 1.71, "DD-r²SCAN": 2.1, "HISS": 2.06}, "doubts_on_the_cross_section": "A value over 1.4e-14 cm² passes what s-wave scattering allows at 300 K, so it only shows that the capture is very fast.", "direct_multiphonon_cross_section_at_300_K_cm²": {"HSE06": 3.7e-16, "DD-r²SCAN": 1.7e-14, "HISS": 8.1e-15}, "its_range_among_the_hybrids_in_decades": 1.7, "in_HSE06": {"coupling_eV_per_u½Å": 0.071, "coupling_taken_at": "In_Hf–La_Hf(+1)", "Sommerfeld_factor_at_300_K": 1.0, "coefficient_at_300_K_cm³_per_s": 2.5e-09, "cross_section_cm²": {"150 K": 3.1e-17, "450 K": 1.2e-15}, "its_activation_energy_near_300_K_eV": 0.09}}, "agreement_between_methods": {"the_level_lies": {"in the gap's lower half": "HSE06, DD-r²SCAN and HISS"}, "the_lower_barrier_on_the_curves_is": {"the hole's": "HSE06, DD-r²SCAN and HISS"}, "the_electron's_capture_is": {"inverted": "HSE06, DD-r²SCAN and HISS"}, "the_hole's_capture_is": {"not inverted": "HSE06, DD-r²SCAN and HISS"}, "range_of_λ_among_the_hybrids_as_percent_of_its_mean": 6}, "atoms_in_HSE06": {"orbital_that_takes_the_carrier": "By Löwdin's projections at x = 0.5 and one k-point, which can make like atoms differ, it has 36% on O9 (mostly p) and 30% on O14 (mostly p), and 11% on the half of the atoms that is furthest from the defect.", "bonds_and_near_distances_that_change_most_Å_from_+1_to_0": ["O9–O14 2.31 → 2.73", "Hf2–O9 2.234 → 2.092", "O14–Hf5 2.240 → 2.112", "O9–La1 2.324 → 2.211", "O12–Hf3 2.159 → 2.249", "O16–Hf3 2.175 → 2.256", "O14–Hf4 2.114 → 2.046"], "columns": "atom | place at x = 0, in Å from the defect's middle | move to x = 1, in Å | moments at x = 0 and 1, in μB | Bader charges likewise", "nearest_atoms": ["O1 | -0.82 0.12 -0.56 | -0.02 0.00 -0.01 | 0.00 0.00 | -0.74 -0.74", "In1 | -1.00 -1.57 0.69 | -0.01 0.01 0.01 | 0.00 0.00 | 2.02 2.02", "La1 | 1.64 1.17 0.12 | -0.01 -0.03 0.00 | 0.03 0.00 | 2.22 2.21", "O2 | -2.08 0.00 -1.28 | -0.02 0.00 -0.01 | 0.00 0.00 | -0.75 -0.75", "O3 | 0.94 -2.22 0.69 | -0.01 0.01 0.00 | 0.00 0.00 | -1.35 -1.35", "O4 | -2.19 -2.90 1.73 | 0.00 0.00 0.00 | 0.00 0.00 | -1.38 -1.38", "Hf1 | -0.57 1.03 -2.45 | 0.00 0.01 0.00 | 0.00 0.00 | 2.72 2.72", "O5 | -0.07 -0.40 2.22 | 0.01 0.02 0.00 | 0.00 0.00 | -1.36 -1.37", "O6 | -1.73 -2.68 -0.98 | 0.00 0.00 0.00 | 0.00 0.00 | -1.39 -1.39", "O7 | 2.71 -0.23 1.56 | 0.01 -0.01 0.01 | 0.00 0.00 | -1.39 -1.39", "O8 | -2.61 -0.12 1.48 | 0.00 -0.01 0.00 | 0.00 0.00 | -1.40 -1.40", "O9 | 0.76 3.27 0.57 | -0.10 -0.26 0.20 | 0.48 0.00 | -1.05 -1.35", "O10 | 1.09 1.99 -2.01 | -0.01 0.01 -0.01 | 0.00 0.00 | -1.35 -1.35", "O11 | 3.02 -0.28 -1.19 | 0.03 -0.03 -0.02 | 0.01 0.00 | -1.39 -1.40", "O12 | -2.06 2.42 1.63 | -0.02 0.00 0.02 | 0.00 0.00 | -1.41 -1.41", "O13 | 0.31 2.04 3.26 | -0.04 0.01 0.11 | 0.01 0.00 | -1.37 -1.36", "Hf2 | 1.46 3.62 2.67 | -0.02 -0.06 -0.03 | 0.00 0.00 | 2.77 2.77", "Hf3 | -1.16 3.99 0.46 | 0.12 0.02 0.00 | -0.01 0.00 | 2.75 2.75", "O14 | 0.23 5.38 -0.20 | -0.07 0.12 -0.06 | 0.40 0.00 | -1.11 -1.36", "O15 | -0.33 4.60 2.38 | 0.03 0.05 0.00 | 0.01 0.00 | -1.36 -1.36", "O16 | -2.13 5.05 -1.17 | -0.03 0.00 -0.03 | 0.00 0.00 | -1.41 -1.41", "Hf4 | 1.98 6.54 0.02 | -0.07 -0.02 -0.01 | 0.00 0.00 | 2.77 2.77", "Hf5 | -0.54 6.10 -2.18 | 0.00 0.00 0.02 | 0.01 0.00 | 2.77 2.76"]}, "curves_in_HSE06": {"columns": "x | Q in u½Å | the cell's energy in eV above its own minimum, of In_Hf–La_Hf(+1) | of In_Hf–La_Hf(0). Brackets mark a point that the curve leaves out, as one charge's electrons are changing their state there or before it, and a dash one that wasn't obtained.", "points": ["-1.45 | -4.32 | 2.629 | (8.050)", "-1.11 | -3.30 | 1.428 | 5.844", "-0.76 | -2.27 | 0.626 | 3.938", "-0.42 | -1.26 | 0.179 | 2.471", "0.00 | 0.00 | 0.000 | 1.159", "0.25 | 0.74 | 0.051 | 0.634", "0.50 | 1.49 | 0.180 | 0.274", "0.75 | 2.23 | (0.305) | 0.067", "1.00 | 2.97 | (0.317) | 0.000", "1.36 | 4.04 | (0.440) | 0.131", "1.78 | 5.28 | (0.871) | 0.589", "2.21 | 6.56 | (1.643) | 1.395", "2.66 | 7.90 | (2.810) | 2.601"]}, "host_crystal": {"primitive_cell_Å": ["5.1136 0.0000 -0.0068", "0.0000 5.1816 0.0000", "-0.8647 0.0000 5.2237"], "supercell_matrix": [[-1, 2, -1], [1, 2, 1], [2, -1, -1]], "nearest_image_Å": 12.4, "means_over_directions_in_r²SCAN": {"optical_permittivity": 4.55, "static_permittivity": 17.6, "mean_longitudinal_optical_phonon_meV": 83}, "masses_of_one_band_and_valley_in_HSE06": {"electron": {"density_of_states": 1.6, "harmonic_mean": 1.3}, "hole": {"density_of_states": 3.1, "harmonic_mean": 2.7}}}, "notes_on_the_results": {"notes_with_values_in_HSE06_unless_they_name_another_method": ["The search for starts, in HSE06 or r²SCAN, met a state a little under its own lowest In_Hf–La_Hf(+1), at this charge or another, in which the host had rearranged further or another defect had formed. That state wasn't taken as a start.", "In DD-r²SCAN the carrier changes its orbital on the defect between the minima. The curves keep to one orbital, so barriers beyond that change are less sure.", "In r²SCAN a carrier spread over the cell on relaxing, so there are no values.", "With no defect, this host traps two holes in HSE06 as an O–O bond, and this level is little deeper than that, if at all. "]}, "run_times": ["HSE06 relaxation and search for lower electronic states in our DFT code, 3 runs (144 atoms): 29 to 41 s each on one H100.", "HSE06 in our DFT code: both charges' relaxations, the points of both curves, and the searches for lower electronic states (144 atoms): 257 s on one H100.", "HSE06 relaxation of the perfect supercell, and band edges in the primitive cell, in our DFT code (144 atoms): 19 s on one H200.", "HSE06 electron–phonon couplings with the band edges in our DFT code (144 atoms): 117 s on one H100.", "DD-r²SCAN in our DFT code: both charges' relaxations, the points of both curves, and the searches for lower electronic states (144 atoms): 361 s on one H100.", "DD-r²SCAN relaxation of the perfect supercell, and band edges in the primitive cell, in our DFT code (144 atoms): 17 s on one H200.", "HISS in our DFT code: both charges' relaxations, the points of both curves, and the searches for lower electronic states (144 atoms): 371 s on one H100.", "HISS relaxation of the perfect supercell, and band edges in the primitive cell, in our DFT code (144 atoms): 49 s on one H200.", "r²SCAN in our DFT code: both charges' relaxations, the points of both curves, and the searches for lower electronic states (144 atoms): 1,101 s on 32 vCPUs (Intel Xeon 6975P-C).", "r²SCAN relaxation of the perfect supercell, and band edges in the primitive cell, in our DFT code (144 atoms): 20 s on 32 vCPUs (AMD EPYC)."]}